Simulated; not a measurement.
{"formula": "CrCl3", "space_group": "C2/m", "property": "relaxed structure and ground state", "method": {"name": "SCAN", "program": "VASP 6.6.1", "in_general": "The crystal is relaxed with density functional theory in VASP, a plane-wave PAW code, using SCAN, a meta-GGA functional, with spin. DFT starts from a learned potential's guess (PET-MAD or PET-OMat) where that lies near the starting structure, and from the starting structure too where the guess goes far. A few collinear magnetic orders are tried wherever a moment survives, and the relaxation keeps the starting symmetry unless such an order lowers it. All this is at 0 K, for perfectly ordered crystals, without zero-point energy, spin–orbit coupling, a Hubbard U or long-range dispersion forces. VASP gives the energies, forces and stresses, and our own optimiser moves the atoms and the cell, with the stress corrected for the finite cutoff.", "caveats": ["An early structure has it in P3₂12. This is the accepted one at room temperature, in C2/m."]}, "caution": "Some of these results are doubtful; see the notes after them.", "values": {"volume_Å3_per_atom": 23.18, "density_g_per_cm3": 2.84, "formation_energy_eV_per_atom": -1.578, "band_gap_eV": 2.89, "least_direct_gap_eV": 2.97, "magnetic_order": "ferromagnetic", "net_spin_moment_μB_per_formula_unit": 3.0, "largest_atomic_spin_moment_μB": 2.66}, "structure": {"cell": {"a": 5.997, "b": 10.385, "c": 6.26, "beta": 107.93}, "sites": [["Cr", "4g", 0, 0.1666, 0], ["Cl", "4i", 0.2153, 0, 0.2245], ["Cl", "8j", 0.2496, 0.322, 0.2232]], "relaxed_in": "SCAN", "starting_structure": "a calculated one from the Materials Project", "before_relaxation": {"space_group": "C2/m", "cell": {"a": 6, "b": 10.383, "c": 6.29, "beta": 107.49}, "sites": [["Cr", "4g", 0, 0.1667, 0], ["Cl", "4i", 0.2135, 0, 0.2234], ["Cl", "8j", 0.2481, 0.3222, 0.2224]]}}, "notes_on_the_results": {"notes": ["Relaxed CrCl₃: space group C2/m, 8 atoms in the primitive cell, 23.18 Å³ per atom, 2.84 g/cm³", "Neighbours: Cr has 6 Cl at 2.35 Å [CrCl₆ octahedron, angles 85 to 93°]. Cl1 has 2 Cr at 2.35 Å (95° apart). Cl2 has 2 Cr at 2.35 Å (95° apart). The shortest Cr–Cr distance is 3.46 Å.", "The strongest bonds, judged by their lengths, form layers, and the shortest contact between those is Cl–Cl at 3.77 Å.", "Formation energy: −1.578 eV per atom, from antiferromagnetic bcc Cr (space group Im-3m) and Cl₂ molecules.", "Magnetism: undecided, since the lowest states are too close to rank with confidence. One has opposed spins and no net moment, and the results here are for another, which is ferromagnetic, with a net moment of 3.00 μB per formula unit (μ₀M = 0.377 T). The moments within atomic spheres, whose radii are about 0.4 of each atom's shortest bond and so grow with it, are Cr 2.66 μB.", "No state is clearly lower than this one, of those found from 15 collinear starts. On the structure relaxed from parallel spins, rougher runs with fewer k-points give the states these energies in meV per Cr, by the share of Cr–Cr pairs that are opposed: none at 3.46 Å, half at 6.26 Å and half at 6.29 Å, −0.3; none at 3.46 Å, all at 6.26 Å and all at 6.29 Å, −0.1; parallel, 0; 1/3 at 3.46 Å, all at 6.26 Å and all at 6.29 Å, +3.0; all at 3.46 Å, none at 6.26 Å and all at 6.29 Å, +8.7. With each relaxed and with the full k-points, the best other state lies 0.3 meV per Cr lower. That is within these runs' error, and here parallel spins are shown. The gap depends on the order: in SCAN and on the same k-points, the other state, with opposed spins and no net moment, has a gap that is 0.08 eV wider. In the rougher runs, an opposed order at +3.0 meV per Cr has a gap in SCAN that is 0.24 eV wider than parallel spins'. The list leaves out further states, from +3.0 up.", "Band gap (SCAN): 2.89 eV, indirect, from the zone-boundary point k = (0, 1, 0) to a point near k = (0.14, 1, 0.36). Both edges belong to the majority spin. The least direct gap within one spin is 2.97 eV, at the zone-boundary point k = (0, 1, 0). Here k is in the reciprocal axes of the conventional cell."]}, "run_times": {"this_calculation": ["VASP, SCAN single point, 15 runs (light settings): from 92 s (8 atoms, 3×3×3 k-mesh) to 7.9 min (16 atoms, 12 k-points, spin-polarised) on 4 vCPUs, summing to 72 min.", "VASP, SCAN single point, 6 runs (spin-polarised, light settings): from 4.6 min (16 atoms, 18 k-points) to 15 min (32 atoms, 9 k-points) on 16 vCPUs (AMD EPYC), summing to 44 min.", "The learned potential PET-OMat, finite-difference Hessian to precondition DFT's relaxation, 5 runs: from 8 s to 12 s (both of those: 8 atoms) on 4 vCPUs (AMD EPYC), summing to 51 s.", "VASP, SCAN relaxation, 4 runs (8 atoms, spin-polarised): from 8.2 min (3×3×3 k-mesh, 3 steps) to 24 min (108 k-points, 3 steps) on 16 vCPUs, summing to 69 min.", "VASP, SCAN relaxation (32 atoms, 27 k-points, spin-polarised, 3 steps): 65 min on 32 vCPUs (AMD EPYC).", "VASP, SCAN single point with band energies (8 atoms, 108 k-points, bands at 146 k-points, spin-polarised): 16 min on 16 vCPUs (AMD EPYC).", "Together these used 74 vCPU-hours."]}}